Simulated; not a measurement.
{"formula": "CaZn2Cl6", "space_group": "C2/m", "property": "one free layer's structure and bands, and the energy to peel it off the crystal", "method": {"name": "r²SCAN+rVV10, with HSE06 for the gap that is marked so", "program": "dft", "known_error": "In our tests its exfoliation energies lay within the wide scatter of measurements for three crystals and 35% under the one measurement for a fourth, the gaps of 11 monolayers were on average a fifth narrower than tunnelling spectra give on a substrate (which itself narrows them), and the ionisation energies of three dichalcogenides were within 0.15 eV of the usual values on a substrate, so that with the narrow gaps their affinities came out 0.4 to 0.6 eV too large, while wide-gap BN's ionisation energy was 1.5 eV too small. Those tests were all without HSE06."}, "notes": ["Here k is in the reciprocal vectors of the layer's cell.", "The layer's values leave out spin–orbit coupling.", "The layer was relaxed with about 14 Å of vacuum between its images, keeping its symmetry, and wasn't tested for distortions or unstable vibrations. Its cell is converged to about 0.3% by its stress, with any steps made between relaxations in fixed cells.", "The space group and the ground state are the bulk crystal's, as are the sizes of the errors in the later notes, though their warnings about the method hold for the layer too.", "The remaining notes are on the crystal's structure and ground state.", "The gap of a halide in r²SCAN+rVV10 is typically 25 to 35% too narrow, by our tests."], "caution": "Some of these results are doubtful; see the notes after them.", "structure": {"free_layer": {"layer_group_in_its_standard_setting": "c2/m11", "cell": {"a": 3.816, "b": 6.513, "gamma": 107.03}, "columns": ["element", "x", "y", "height_Å"], "atoms": [["Ca", 0.0, 0.0, 0.0], ["Zn", 0.7354, 0.4708, -2.801], ["Zn", 0.2646, 0.5292, 2.801], ["Cl", 0.1817, 0.3633, -3.871], ["Cl", 0.9116, 0.8231, -2.449], ["Cl", 0.6434, 0.2868, -0.758], ["Cl", 0.3566, 0.7132, 0.758], ["Cl", 0.0884, 0.1769, 2.449], ["Cl", 0.8183, 0.6367, 3.871]], "relaxed_in": "r²SCAN+rVV10"}, "bulk_crystal": {"cell": {"a": 12.382, "b": 3.82, "c": 9.94, "beta": 93.44}, "sites": [["Ca", "2a", 0, 0, 0], ["Zn", "4i", 0.2793, 0, 0.2859], ["Cl", "4i", 0.101, 0, 0.2466], ["Cl", "4i", 0.1586, 0, 0.6085], ["Cl", "4i", 0.3606, 0, 0.0785]], "relaxed_in": "r²SCAN+rVV10", "starting_structure": "a calculated one from the Alexandria database"}}, "values": {"exfoliation_energy_meV_per_Å2": 10.9, "exfoliation_energy_meV_per_atom": 29, "exfoliation_energy_from_a_better_stacking_meV_per_Å2": 12.7, "layer_band_gap_eV": 4.83, "layer_gap_is_direct": null, "layer_least_direct_gap_eV": 4.87, "layer_least_direct_gap_at": "Γ", "layer_band_gap_hse06_eV": 5.75, "layer_ionisation_energy_eV": 7.97, "layer_electron_affinity_eV": 3.14, "layer_magnetic_order": "none", "layer_thickness_between_outermost_nuclei_Å": 7.74, "layer_strain_when_freed_percent": {"least": -0.1, "greatest": 0.6}, "layer_spacing_in_the_crystal_Å": 9.92, "shortest_contact_between_layers_Å": 3.62}, "ground_state": {"method": "r²SCAN+rVV10", "program": "dft", "energy_above_hull_meV_per_atom": 44, "magnetic_order": "none"}, "notes_on_the_results": {"notes": ["By an estimate from runs of rigid layers, the crystal would gain 1.8 meV/Å² by sliding its layers to another stacking.", "The layer's gap comes out indirect, with its valence top at k = (0, 0.5) and its conduction bottom at Γ, but by under 0.1 eV, too little for the method to settle.", "In HSE06, by the DFT code, at the same positions and without spin–orbit coupling, the layer's gap is 5.75 eV, direct or nearly so. The crystal's gap in HSE06 is 5.58 eV.", "The shortest contact between the crystal's layers is Zn–Cl, which may be partly a chemical bond, unlike those in the van der Waals crystals of our tests."]}, "run_times": {"this_property": ["r²SCAN+rVV10 single point, 5 runs (9 atoms): from 13 s (108 k-points) to 17 s (36 k-points, cell with vacuum) on 4 vCPUs (Intel Xeon), summing to 74 s.", "r²SCAN+rVV10 single point, 5 runs (9 atoms, 108 k-points): 5 to 7 s each on 16 vCPUs (Intel Xeon), summing to 33 s.", "r²SCAN+rVV10 relaxation in a fixed cell, 4 runs (9 atoms, 36 k-points, cell with vacuum): from 7 s to 12 s (both of those: 4 steps) on 16 vCPUs (Intel Xeon), summing to 36 s.", "r²SCAN+rVV10 single point with band energies, 2 runs (9 atoms, 36 k-points, cell with vacuum): 10 s (bands at 20 k-points) and 17 s (bands at 48 k-points) on 16 vCPUs (Intel Xeon).", "HSE06 single point with band energies (9 atoms, 15 k-points, bands at 2 k-points, cell with vacuum): 16 s on 16 vCPUs (Intel Xeon).", "HSE06 single point (9 atoms, 24 k-points): 7 s on 16 vCPUs (Intel Xeon).", "Together these used 37 vCPU-minutes."]}}